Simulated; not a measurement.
{"formula": "SrPd3Hf4O12", "space_group": "Im-3", "property": "Bader charges", "method": {"name": "r²SCAN, with Bader's analysis of the density", "program": "our DFT code", "known_error": "In our tests on over 100 crystals, our DFT code's and VASP's mean charges of an element differed by 0.01 e in the median, and by about 0.3 e at most, in perchlorates, where our DFT code's match a calculation with all the electrons."}, "notes": ["A Bader charge is not an oxidation state: in a salt it's usually smaller, and in an alloy it also counts how the atoms share the space.", "Our own script averages the atoms' charges, and gives any maximum of the density on a bond between two like atoms of a non-metal or metalloid to those atoms.", "The values leave out spin–orbit coupling.", "The remaining notes are on the crystal's structure and ground state.", "In our tests on compounds of Rh, Ir, Pd, Pt or Au with oxygen or a halogen, the gap in r²SCAN was typically 30 to 50% narrower than HSE06's, which may itself be too wide."], "values": {"mean_charges_e": {"Sr": 1.59, "Pd": 0.9, "Hf": 2.73, "O": -1.27}, "mean_basin_volumes_Å3": {"Sr": 14.7, "Pd": 15.2, "Hf": 9.9, "O": 11.8}}, "structure": {"cell": {"a": 7.849}, "sites": [["Sr", "2a", 0, 0, 0], ["Pd", "6b", 0, 0.5, 0.5], ["Hf", "8c", 0.25, 0.25, 0.25], ["O", "24g", 0, 0.1715, 0.3007]], "relaxed_in": "r²SCAN", "starting_structure": "a calculated one from the Alexandria database"}, "ground_state": {"method": "r²SCAN", "program": "our DFT code", "energy_above_hull_meV_per_atom": 83, "magnetic_order": "none"}, "run_times": {"this_property": ["Our DFT code, r²SCAN single point with Bader charges (20 atoms, 6×6×6 k-mesh): 25 s on 4 vCPUs (AMD EPYC)."]}}